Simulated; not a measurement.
{"formula": "SrY3(BO3)4", "space_group": "R32", "property": "magnetic moments under pressure", "method": {"name": "r²SCAN, from cells of slightly less and more volume with the shape and atoms relaxed, at 0 K", "program": "dft", "known_error": "In our tests of r²SCAN on three strongly magnetic metals, the net moment's fall with pressure was within 12% of the measured one in two of them, but three times too small in YFe₂, and in 29 crystals whose d ln m/d ln V was 1 or more, another meta-GGA found no magnetic order in half, and typically differed by a factor of two in the rest."}, "notes": ["The remaining notes are on the crystal's structure and ground state.", "Without a U, r²SCAN can turn an insulating oxide or halide with moments into a metal.", "r²SCAN can give a metal moments that are too large, or that the real one lacks, and can choose the wrong order."], "caution": "The crystal's structure or ground state is in some doubt; see the notes after the results.", "structure": {"cell": {"a": 10.194, "c": 8.619}, "sites": [["Sr", "3a", 0, 0, 0], ["Y", "9d", 0.5399, 0, 0], ["B", "3b", 0, 0, 0.5], ["B", "9e", 0.4583, 0, 0.5], ["O", "9e", 0.5935, 0, 0.5], ["O", "9e", 0.8651, 0, 0.5], ["O", "18f", 0.007, 0.2053, 0.1809]], "relaxed_in": "r²SCAN", "starting_structure": "a calculated one from the Alexandria database"}, "values": {"log_moment_slope_with_log_volume": 0.16, "hydrostatic_bulk_modulus_GPa": 110}, "ground_state": {"method": "r²SCAN", "program": "dft", "energy_above_hull_meV_per_atom": 81, "magnetic_order": "ferromagnetic", "kind_of_order_is_decided_in_this_method": false}, "notes_on_the_results": {"notes": ["With 2% less and more volume (steps of 0.02 in ln V), and the shape and atoms relaxed, in the same magnetic order, the pressure changes by +2.29 and −2.12 GPa, which is a bulk modulus of 110 GPa. Each 1% of volume changes a by 0.17% and c by 0.66%.", "The integral of the spin density's size, which is 0.06 μB per atom, changes by −0.30% when squeezed and by +0.32% when stretched, so d ln m/d ln V is 0.16. The net moment doesn't change.", "The remaining notes are on the crystal's structure and ground state.", "The magnetic order is undecided, since a rougher run with opposed spins, which are slight within the atomic spheres, ended near or below parallel spins and wasn't followed up.", "The ground state's Fermi level lies about 0.2 eV below a gap of about 5.3 eV, with 1 hole between them for every 20 atoms. A functional without exact exchange, or a high symmetry, can spread out a carrier that the real crystal traps."]}, "run_times": {"this_property": ["r²SCAN relaxation in a fixed cell, 5 runs (20 atoms, 350 k-points, spin-polarised): from 44 s (3 steps) to 85 s (5 steps) on 16 vCPUs (Intel Xeon), summing to 5.4 min."]}}